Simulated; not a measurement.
{"material": "amorphous SiO₂/largely crystalline HfO₂ with an oxide layer of 75% Ge and 25% Ba", "family": "dipole layers between amorphous silica and largely crystalline hafnia", "design": {"dopant": "Ba", "codopant": "Ge", "share": 75}, "added_cations_1e14_per_cm2": {"Ba": 1.81, "Ge": 5.44}, "method": "Learned potentials made this structure. NEP89 quenched the two films, and PET-MAD relaxed them, and then, with every mass set to 25 u, melted the middle of the stack at 5000 K, held it at 3200 K for 4.5 ps, cooled it to 1400 K in 9 ps and then to 100 K, and relaxed it. r²SCAN at 500 eV (PAW, Γ point, dipole correction) then relaxed it for up to 12 steps, towards 0.12 eV/Å. Atoms tagged 0 stayed where the potentials put them, and those tagged 2 moved as one body. The undoped stacks' and crystalline oxides' values were calculated beforehand in the DFT code, with the same PAW files. A threshold shift is the vacuum step of a blank, which is the same stack with a layer of HfO₂, less this stack's.", "check_against_measurements": "This method missed its check: for six elements, differences between mean shifts were 0.32 V off, where 0.25 was allowed and predicting no change gives 0.44. That supports a large change's direction, and not its size. The other quantities are unchecked. No measured shift was compared for Ba. No measured shift was compared for Ge.", "limits": "There is no silicon channel, gate metal or fixed charge, and the layer was put at the interface by hand. The potentials have no explicit long-range electrostatics. PET-MAD's energies favour large dipoles more than r²SCAN's do, so it probably exaggerates differences between layers. The slab's free faces can set its gap. The melt's height is fixed by an assumed volume for each oxide, which the added thickness mostly repeats.", "note": "This is one small glass. Its step scatters from glass to glass by 0.6 to 1.2 V, depending on the layer, so only the mean of many is a prediction. A state's shares are as the DFT code divides it among the atoms, and another division would give other shares.", "zero_of_the_shifts": "The blank only adds HfO₂ to HfO₂, which should shift nothing, yet its vacuum step lies 0.26 ± 0.05 V from that of the stack with no layer, for an unknown cause. So the zero of these shifts is unsure by about that much, and those from the blank were mostly more negative than the measured ones.", "threshold_shift_of_all_cells_V": {"mean": -0.513, "standard_error": 0.077, "cells": 126, "mean_from_the_stack_with_no_layer": -0.243}, "r2SCAN": {"vacuum_step_hafnia_less_silica_eV": -1.341, "slab_gap_eV": 3.691, "highest_filled_state_shares": {"Si": 0.05, "O": 0.95, "Hf": 0.0, "Ba": 0.0, "Ge": 0.0}, "lowest_empty_state_shares": {"Si": 0.02, "O": 0.59, "Hf": 0.1, "Ba": 0.01, "Ge": 0.28}, "threshold_shift_V": -0.572, "largest_force_left_eV_per_angstrom": 0.107, "dopants": {"Ba": {"effective_coordination_number": 5.83, "oxygen_bond_angstrom": 2.778, "share_of_its_oxygens_on_Si": 0.58, "share_of_its_oxygens_on_Hf": 0.58}, "Ge": {"effective_coordination_number": 4.45, "oxygen_bond_angstrom": 1.799, "share_of_its_oxygens_on_Si": 0.17, "share_of_its_oxygens_on_Hf": 0.78}}, "Si_O_Si_bridges": 43, "oxygens_on_one_Si": 11, "O_O_bonds": 0}, "structure_from_the_learned_potentials": {"cell_angstrom": [10.5, 10.5, 29.0], "elements": "Si Si O O O O Si Si O Si Si Si O O Si O O O O O Si Si Si O Si Si O O Si Si O Si O O O O O Si Si O O O O O O O O O O O Si O Si O O O Si O O O Si O O O O O O O O Si Si O O O O O O O O Hf Hf O Hf Hf O O Hf O O Hf Hf O O O Hf O O O O O O O Hf O O Hf Hf Hf Hf O O Hf Hf O O O Hf Hf O O O O O O Hf O O Hf Hf O O O O Hf O O Hf O O O Hf O Hf O O O O Ba Ge O Ge O O Ge Ge O O O O O Ge Ba O O O Ge", "tags": "0101000101110111110101010110000011101111000110111011010110100001100110101222221122222221122112121212111111122221122122211121221212122111112211111111111111111111111111", "positions_angstrom": [[0.085, 1.847, 6.169], [0.973, 7.98, 9.164], [5.733, 1.923, 8.832], [1.814, 4.88, 10.656], [9.48, 2.924, 5.538], [9.494, 8.159, 6.109], [8.336, 3.964, 6.165], [1.163, 9.183, 11.999], [6.788, 7.422, 5.879], [3.397, 4.414, 10.874], [6.896, 0.94, 9.419], [3.684, 10.215, 13.21], [6.843, 3.628, 5.59], [4.552, 5.533, 10.618], [5.155, 7.064, 10.922], [3.441, 3.778, 12.354], [3.78, 7.696, 11.713], [10.208, 9.734, 12.423], [8.656, 5.58, 6.061], [8.901, 0.457, 15.741], [0.212, 9.227, 6.46], [0.221, 5.139, 10.441], [4.4, 2.756, 8.437], [10.048, 5.109, 11.973], [8.275, 7.118, 6.541], [7.564, 8.335, 9.405], [1.228, 8.922, 10.444], [4.267, 8.167, 5.098], [3.259, 9.254, 5.848], [3.869, 7.798, 8.216], [1.657, 8.867, 5.737], [5.261, 3.991, 5.851], [6.506, 1.859, 13.551], [6.75, 7.371, 10.418], [4.175, 2.226, 16.402], [4.216, 2.88, 5.226], [3.638, 0.895, 14.305], [6.469, 0.675, 12.463], [8.749, 9.101, 12.035], [3.621, 3.26, 9.738], [1.594, 2.156, 5.62], [10.28, 0.24, 5.973], [2.362, 7.375, 8.644], [4.698, 7.965, 9.547], [2.28, 10.361, 12.375], [8.092, 7.309, 8.161], [8.404, 1.54, 9.206], [3.613, 8.798, 14.039], [5.857, 6.766, 12.566], [3.715, 9.208, 7.419], [7.155, 7.048, 13.484], [6.913, 9.837, 8.972], [5.203, 6.975, 5.777], [8.474, 7.691, 12.769], [8.313, 3.641, 7.746], [6.302, 0.298, 15.683], [0.399, 8.601, 16.293], [0.012, 2.103, 7.771], [8.758, 8.894, 10.419], [4.516, 6.73, 7.217], [3.172, 1.799, 5.897], [5.078, 5.465, 5.151], [3.427, 1.845, 7.508], [0.107, 6.61, 9.662], [10.014, 3.835, 9.7], [3.462, 0.288, 5.341], [4.916, 3.97, 7.464], [5.059, 10.335, 12.417], [6.663, 1.198, 10.985], [9.313, 2.744, 8.639], [3.063, 7.477, 13.103], [0.502, 9.185, 8.079], [6.739, 3.156, 16.327], [4.343, 4.296, 22.089], [1.866, 2.54, 23.847], [4.676, 6.046, 23.901], [9.925, 2.538, 23.902], [1.867, 6.043, 23.848], [5.765, 9.382, 20.12], [1.671, 7.893, 19.738], [3.233, 9.542, 22.374], [7.115, 9.544, 23.846], [5.82, 7.792, 23.476], [0.569, 4.288, 23.477], [4.343, 0.794, 22.09], [1.815, 7.793, 21.888], [0.568, 7.789, 23.475], [0.902, 10.088, 15.83], [0.491, 8.577, 17.973], [0.571, 0.789, 23.477], [8.484, 9.541, 22.374], [8.223, 6.094, 20.296], [1.17, 2.89, 15.874], [9.595, 0.79, 22.089], [3.717, 2.437, 18.353], [7.066, 7.789, 21.889], [5.073, 0.848, 18.666], [1.866, 9.541, 23.847], [2.029, 1.247, 18.052], [7.117, 6.044, 23.848], [8.309, 9.552, 20.312], [0.374, 9.463, 20.216], [4.141, 5.718, 18.521], [2.669, 4.223, 18.303], [7.458, 2.422, 19.193], [3.464, 7.647, 15.948], [1.356, 4.409, 19.826], [3.232, 6.045, 22.374], [5.818, 0.792, 23.476], [4.675, 9.542, 23.901], [7.113, 2.541, 23.846], [7.839, 1.985, 15.143], [6.954, 7.71, 19.752], [9.926, 6.039, 23.899], [1.815, 4.292, 21.891], [3.917, 9.705, 16.578], [8.482, 2.539, 22.375], [8.483, 6.04, 22.374], [4.673, 2.545, 23.902], [4.393, 6.023, 16.567], [5.263, 3.925, 18.495], [9.279, 2.828, 16.569], [9.593, 4.288, 22.09], [7.923, 5.113, 17.891], [3.233, 2.544, 22.374], [7.065, 0.791, 21.89], [10.11, 0.623, 18.547], [5.818, 4.293, 23.478], [0.213, 1.204, 16.719], [7.063, 4.293, 21.891], [0.285, 6.219, 19.819], [1.816, 0.794, 21.889], [9.594, 7.791, 22.087], [7.512, 9.135, 16.282], [1.527, 7.536, 15.863], [3.162, 7.69, 18.15], [6.915, 0.545, 19.648], [2.902, 2.436, 20.251], [4.344, 7.794, 22.087], [9.925, 9.539, 23.901], [1.194, 1.014, 19.901], [0.273, 2.768, 19.985], [4.44, 9.349, 18.615], [6.054, 8.397, 17.691], [7.684, 5.491, 13.834], [8.69, 7.704, 18.478], [9.069, 3.014, 13.753], [5.022, 4.4, 14.378], [6.978, 3.642, 18.02], [2.979, 9.491, 20.102], [9.534, 9.412, 18.929], [5.474, 6.504, 19.665], [7.904, 10.138, 18.081], [9.236, 5.971, 18.819], [4.582, 0.667, 15.814], [0.069, 5.022, 17.796], [1.496, 7.844, 12.85], [9.353, 8.334, 15.952], [2.812, 6.056, 20.187], [7.681, 10.12, 12.713], [10.44, 4.129, 16.269], [1.46, 2.523, 13.208], [6.774, 7.867, 14.835], [3.337, 6.376, 14.208], [10.33, 5.164, 14.844], [9.237, 4.742, 13.501]]}, "structure_after_r2SCAN": {"cell_angstrom": [10.5, 10.5, 29.0], "elements": "Si Si O O O O Si Si O Si Si Si O O Si O O O O O Si Si Si O Si Si O O Si Si O Si O O O O O Si Si O O O O O O O O O O O Si O Si O O O Si O O O Si O O O O O O O O Si Si O O O O O O O O Hf Hf O Hf Hf O O Hf O O Hf Hf O O O Hf O O O O O O O Hf O O Hf Hf Hf Hf O O Hf Hf O O O Hf Hf O O O O O O Hf O O Hf Hf O O O O Hf O O Hf O O O Hf O Hf O O O O Ba Ge O Ge O O Ge Ge O O O O O Ge Ba O O O Ge", "tags": "0101000101110111110101010110000011101111000110111011010110100001100110101222221122222221122112121212111111122221122122211121221212122111112211111111111111111111111111", "positions_angstrom": [[0.085, 1.847, 6.169], [0.97, 7.971, 9.148], [5.733, 1.923, 8.832], [1.852, 4.896, 10.595], [9.48, 2.924, 5.538], [9.494, 8.159, 6.109], [8.336, 3.964, 6.165], [1.199, 9.12, 12.0], [6.788, 7.422, 5.879], [3.425, 4.416, 10.84], [6.899, 0.939, 9.398], [3.75, 10.138, 13.16], [6.843, 3.628, 5.59], [4.616, 5.489, 10.564], [5.175, 7.033, 10.89], [3.442, 3.784, 12.319], [3.756, 7.584, 11.668], [10.253, 9.697, 12.417], [8.656, 5.58, 6.061], [9.075, 0.418, 15.618], [0.212, 9.227, 6.46], [0.255, 5.135, 10.399], [4.4, 2.756, 8.437], [10.125, 5.099, 11.94], [8.275, 7.118, 6.541], [7.571, 8.342, 9.388], [1.23, 8.885, 10.443], [4.267, 8.167, 5.098], [3.259, 9.254, 5.848], [3.869, 7.798, 8.216], [1.657, 8.867, 5.737], [5.261, 3.991, 5.851], [6.538, 1.826, 13.519], [6.762, 7.369, 10.385], [4.366, 2.195, 16.284], [4.216, 2.88, 5.226], [3.733, 0.829, 14.239], [6.505, 0.642, 12.431], [8.791, 9.09, 12.004], [3.618, 3.23, 9.738], [1.594, 2.156, 5.62], [10.28, 0.24, 5.973], [2.362, 7.375, 8.644], [4.704, 7.967, 9.54], [2.34, 10.282, 12.343], [8.092, 7.309, 8.161], [8.41, 1.537, 9.196], [3.684, 8.72, 13.976], [5.878, 6.782, 12.521], [3.715, 9.208, 7.419], [7.196, 7.017, 13.416], [6.92, 9.838, 8.947], [5.203, 6.975, 5.777], [8.513, 7.668, 12.707], [8.313, 3.641, 7.746], [6.468, 0.255, 15.606], [0.576, 8.556, 16.187], [0.012, 2.103, 7.771], [8.774, 8.907, 10.39], [4.516, 6.73, 7.217], [3.172, 1.799, 5.897], [5.078, 5.465, 5.151], [3.427, 1.845, 7.508], [0.107, 6.598, 9.622], [10.037, 3.819, 9.692], [3.462, 0.288, 5.341], [4.916, 3.97, 7.464], [5.127, 10.251, 12.369], [6.682, 1.191, 10.965], [9.313, 2.744, 8.639], [3.086, 7.391, 13.079], [0.502, 9.185, 8.079], [6.906, 3.15, 16.223], [4.545, 4.299, 21.968], [2.068, 2.543, 23.726], [4.877, 6.048, 23.779], [10.127, 2.541, 23.78], [2.068, 6.046, 23.726], [5.978, 9.38, 20.009], [1.858, 7.884, 19.623], [3.434, 9.545, 22.252], [7.317, 9.547, 23.724], [6.022, 7.794, 23.354], [0.771, 4.291, 23.355], [4.545, 0.796, 21.969], [2.017, 7.796, 21.767], [0.77, 7.792, 23.354], [1.082, 10.037, 15.707], [0.677, 8.576, 17.864], [0.773, 0.792, 23.355], [8.685, 9.544, 22.252], [8.43, 6.083, 20.174], [1.285, 2.871, 15.689], [9.797, 0.793, 21.968], [3.906, 2.426, 18.235], [7.267, 7.792, 21.767], [5.264, 0.837, 18.561], [2.068, 9.544, 23.726], [2.212, 1.261, 17.913], [7.319, 6.047, 23.727], [8.517, 9.559, 20.195], [0.573, 9.454, 20.108], [4.344, 5.702, 18.442], [2.864, 4.214, 18.192], [7.656, 2.422, 19.071], [3.643, 7.596, 15.883], [1.544, 4.402, 19.707], [3.434, 6.048, 22.253], [6.02, 0.794, 23.355], [4.876, 9.544, 23.779], [7.315, 2.544, 23.724], [7.962, 1.927, 15.059], [7.154, 7.698, 19.627], [10.128, 6.042, 23.777], [2.017, 4.295, 21.769], [4.107, 9.667, 16.491], [8.684, 2.542, 22.254], [8.684, 6.043, 22.252], [4.874, 2.548, 23.781], [4.598, 5.988, 16.49], [5.457, 3.909, 18.398], [9.416, 2.766, 16.491], [9.795, 4.29, 21.969], [8.078, 5.13, 17.775], [3.434, 2.547, 22.252], [7.267, 0.794, 21.768], [10.305, 0.606, 18.418], [6.019, 4.296, 23.356], [0.393, 1.163, 16.582], [7.264, 4.296, 21.77], [0.486, 6.219, 19.676], [2.017, 0.797, 21.768], [9.795, 7.794, 21.965], [7.693, 9.085, 16.189], [1.701, 7.474, 15.812], [3.359, 7.667, 18.063], [7.113, 0.547, 19.527], [3.113, 2.408, 20.128], [4.546, 7.796, 21.966], [10.127, 9.542, 23.779], [1.399, 0.996, 19.775], [0.484, 2.748, 19.891], [4.645, 9.331, 18.524], [6.259, 8.353, 17.613], [7.706, 5.446, 13.713], [8.9, 7.689, 18.358], [9.142, 2.984, 13.658], [5.09, 4.285, 14.329], [7.168, 3.641, 17.903], [3.174, 9.489, 19.984], [9.728, 9.404, 18.818], [5.662, 6.51, 19.592], [8.091, 10.121, 17.968], [9.426, 5.956, 18.686], [4.744, 0.625, 15.702], [0.221, 4.951, 17.696], [1.519, 7.787, 12.858], [9.531, 8.296, 15.838], [3.0, 6.041, 20.083], [7.74, 10.117, 12.692], [10.55, 4.079, 16.159], [1.46, 2.448, 13.012], [6.854, 7.825, 14.782], [3.411, 6.294, 14.172], [10.324, 5.169, 14.797], [9.278, 4.721, 13.433]]}, "run_times": ["melt and quench of 2 cells with the learned potential PET-MAD, 64 runs (166 atoms): 2,185 to 6,612 s each on 4 vCPUs (AMD EPYC, Intel Xeon).", "r²SCAN relaxation, 128 runs (166 atoms): 106 to 1,053 s each on 16 vCPUs (AMD EPYC, Intel Xeon).", "HSE06 single point, 4 runs (166 atoms): 388 to 528 s each on 16 vCPUs (AMD EPYC)."]}